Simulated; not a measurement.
{"reaction": "Ir(acac)(CO)2 + NH3 → Ir(NH2)(CO)2 + Hacac", "what": "Exchange of acac in (acetylacetonato)dicarbonyliridium with NH3, in the gas", "ligands": {"acac": "acetylacetonato", "CO": "carbonyl", "NH2": "amido"}, "about": "Each species is calculated as one uncharged molecule in vacuum, in its lowest form found, whatever its form in a real solid, liquid or vapour. Molecules are chosen to fill series, and some have never been made.", "series": ["Exchange of acac in M(acac)(CO)2 with NH3, in the gas", "Exchange of X in Ir(CO)2X with NH3, in the gas"], "method": {"program": "The DFT code, in Gaussian basis sets, with all electrons and scalar relativity (X2C).", "structures": "Shapes, conformers and spins were searched with the learned potential OrbMol-v2. The lowest few of each spin were then relaxed in PBE0-D3(BJ), which also gave the harmonic vibrations. That used x2c-TZVPPall on C and H, and the energies' basis on other atoms.", "energies": "Single points on those structures, each with a search for lower electronic states, in x2c-TZVPPall (quadruple zeta from K on) with added diffuse functions, and with no counterpoise correction. Open shells are unrestricted, and so is a singlet where that lowers it. Each species has the spin that is lowest in ωB97M-V, which is the main method. ωB97M(2) is a double hybrid. Its second-order term can fail badly for a partly filled d shell, above all in the first row.", "CCSD(T)": "On restricted Hartree–Fock orbitals, in x2c-TZVPPall, plus MP2's change on going to x2c-QZVPPall with added diffuse functions. Hf to Hg instead have cc-pwCVTZ-PP and cc-pwCVQZ-PP, with core potentials. The valence is correlated, with any shells just under it, and the rest is frozen. It isn't extrapolated to a complete basis.", "thermal_terms": "An ideal gas at 1 bar, of rigid rotors with PBE0-D3(BJ)'s unscaled harmonic vibrations. The entropy of modes under about 100 cm⁻¹ is damped by Grimme's formula. Only one conformer counts, so entropies and free energies of floppy molecules are rough. All the methods share these terms, and the spin–orbit shift.", "charges_and_bond_orders": "Intrinsic charges and spin populations come from the DFT code's own form of intrinsic atomic orbitals, and bond orders are Wiberg–Mayer indices in similar orbitals.", "spin_orbit_coupling": "Its shift is that of self-consistent two-component PBE0, in a triple-zeta basis with spin–orbit core potentials on heavy atoms. A light degenerate radical has its first-order lowering instead, and a free F, Cl or Br atom has its hydride's shift plus that lowering (an atom's from the DFT code's built-in PBE atom)."}, "check_against_measurements": "This reaction counts as unchecked, as the check had too few cases like it. On 30 measured exchange enthalpies (nearly all the mean, per ligand, of replacing all of a centre's halides, methyls or hydrides with HF or water), ωB97M-V is off by a mean of 5 kJ/mol (11%), and passes the marks that were set beforehand.", "check_of_the_search": "Of 139 random reactions that were searched again, with 2.5 times the effort and other random starts, 0 of 263 species and 2 of 32 saddles came out over 4 kJ/mol lower. The largest fall in a barrier was 41 kJ/mol (13%). The reaction enthalpies moved by a mean of 0.1 kJ/mol (0.04%). That leaves out 1 whose repeat hadn't ended.", "products_less_reactants": {"enthalpy_at_298_K_kJ_per_mol": {"ωB97M-V": 138.3, "PBE0-D3(BJ)": 125.1, "r²SCAN-D4": 129.1, "ωB97M(2)": 145.4, "CCSD(T)": 139.0}, "agreement": "The 5 values agree on its sign. They span 20 kJ/mol, or 15% of ωB97M-V's.", "its_parts_kJ_per_mol": {"ωB97M-V electronic energy": 141.5, "spin–orbit shift": -0.7, "PBE0-D3(BJ) zero-point energy": 1.2, "heating to 298 K": -3.6}, "PBE0-D3(BJ)_entropy_at_298_K_J_per_mol_K": 53, "ωB97M-V_Gibbs_energy_at_1_bar_kJ_per_mol": {"298 K": 123, "500 K": 111, "700 K": 98}, "D3(BJ)_dispersion's_part_of_PBE0's_value_kJ_per_mol": 7.6}, "barrier": {"path": "One step, in the reactant's spin, in which one molecule of the co-reactant binds to the centre, and passes a hydrogen to the leaving ligand's donor atom. No other mechanism was searched, and one may be faster. Any complex of the two reactants isn't calculated here. Where a Lewis acid meets a base such as NH3 or H2O, the barrier from their complex can be higher by 100 kJ/mol or more.", "no_result": "In 48 tries the learned potential OrbMol-v2 found no saddle point that joins these reactants and products. That doesn't show that there is none."}, "species": [{"species": "Ir(acac)(CO)2", "name": "(acetylacetonato)dicarbonyliridium", "formula": "C7H7IrO4", "spin": "singlet", "spins_tried": ["singlet", "triplet"], "starts_relaxed": {"by the learned potential": 30, "by DFT, until clearly higher": 3}, "in_PBE0-D3(BJ)": {"bonds_to_the_centre": [{"ligand": "acac", "count": 1, "binds": "by 2 of its 2 possible donor atoms", "distances_Å": {"Ir–O": [2.024, 2.024]}, "sum_of_those_bonds'_orders": 0.68, "ligand's_intrinsic_charge_e": -0.47}, {"ligand": "CO", "count": 2, "distances_Å": {"Ir–C": 1.832}, "bond_order": 1.16, "relaxed_force_constant_N_per_m": 454, "ligand's_intrinsic_charge_e": -0.04}], "angles_degrees": {"C–Ir–C": [89], "C–Ir–O": [91, 180], "O–Ir–O": [88]}, "centre's_charge_e": {"intrinsic": 0.55, "Bader": 0.84}, "dipole_moment_D": 4.69, "highest_filled_level_eV": -6.84, "orbital_gap_eV": 5.11, "zero_point_energy_kJ_per_mol": 345.7, "entropy_at_298_K_J_per_mol_K": 473, "strongest_harmonic_infrared_bands_[cm⁻¹,km/mol]": [[1442, 112], [1590, 408], [1640, 514], [2099, 1023], [2169, 899]], "atoms_Å": "Ir 0.000 0.000 0.000; C 2.951 -2.789 -1.448; C 2.173 -1.515 -1.368; O 1.278 -1.499 -0.464; C 2.457 -0.470 -2.243; C 1.796 0.756 -2.256; C 2.190 1.806 -3.245; O 0.848 1.092 -1.478; H 3.706 -2.763 -2.231; H 3.431 -2.977 -0.486; H 2.264 -3.618 -1.632; H 3.247 -0.621 -2.964; H 2.490 2.708 -2.710; H 1.322 2.068 -3.853; H 3.001 1.480 -3.892; C -0.758 -1.000 1.335; O -1.226 -1.629 2.166; C -1.151 1.365 0.409; O -1.866 2.220 0.660"}}, {"species": "NH3", "name": "ammonia", "formula": "H3N", "smiles": "N", "spin": "singlet"}, {"species": "Ir(NH2)(CO)2", "name": "amidodicarbonyliridium", "formula": "C2H2IrNO2", "spin": "singlet", "spins_tried": ["singlet", "triplet"], "starts_relaxed": {"by the learned potential": 30, "by DFT, until clearly higher": 12}, "in_PBE0-D3(BJ)": {"bonds_to_the_centre": [{"ligand": "NH2", "count": 1, "distances_Å": {"Ir–N": 1.896}, "bond_order": 0.81, "relaxed_force_constant_N_per_m": 430, "ligand's_intrinsic_charge_e": -0.35}, {"ligand": "CO", "count": 2, "distances_Å": {"Ir–C": 1.829}, "bond_order": 1.16, "relaxed_force_constant_N_per_m": 404, "ligand's_intrinsic_charge_e": -0.06}], "angles_degrees": {"C–Ir–C": [84], "C–Ir–N": [138]}, "centre's_charge_e": {"intrinsic": 0.47, "Bader": 0.66}, "dipole_moment_D": 2.55, "highest_filled_level_eV": -7.12, "orbital_gap_eV": 5.21, "zero_point_energy_kJ_per_mol": 114.7, "entropy_at_298_K_J_per_mol_K": 351, "strongest_harmonic_infrared_bands_[cm⁻¹,km/mol]": [[658, 82], [715, 78], [2090, 1157], [2158, 581], [3554, 42]], "atoms_Å": "Ir 0.000 0.000 0.000; N -1.667 0.369 0.824; H -2.567 0.290 0.371; H -1.784 0.672 1.781; C 1.274 0.904 -0.951; O 2.026 1.534 -1.539; C 1.114 -1.432 -0.229; O 1.758 -2.372 -0.331"}}, {"species": "Hacac", "name": "acetylacetone (enol)", "formula": "C5H8O2", "smiles": "CC(=O)/C=C(/C)O", "spin": "singlet"}], "run_times": ["search over shapes, conformers and spins, with the learned potential OrbMol-v2, 4 runs (4 to 19 atoms): 11 to 103 s each on 4 vCPUs (AMD EPYC).", "PBE0-D3(BJ) relaxations and vibrations, in the DFT code (19 atoms): 833 s on 8 vCPUs (AMD EPYC).", "single points in four functionals, with PBE0's charges and bond orders, in the DFT code (19 atoms): 225 s on 8 vCPUs (AMD EPYC).", "PBE0-D3(BJ) relaxations and vibrations, in the DFT code, 3 runs (4 to 15 atoms): 7 to 2,965 s each on 4 vCPUs (AMD EPYC).", "single points in four functionals, with PBE0's charges and bond orders, in the DFT code, 3 runs (4 to 15 atoms): 15 to 130 s each on 4 vCPUs (AMD EPYC).", "PBE0 single points without and with spin–orbit coupling, in the DFT code (19 atoms): 18 s on 8 vCPUs (AMD EPYC).", "CCSD(T) in a triple-zeta basis, and MP2 in a quadruple-zeta one, in the DFT code (19 atoms): 33 s on one H200.", "PBE0 single points without and with spin–orbit coupling, in the DFT code, 3 runs (4 to 15 atoms): 3 to 9 s each on 4 vCPUs (AMD EPYC).", "CCSD(T) in a triple-zeta basis, and MP2 in a quadruple-zeta one, in the DFT code (4 atoms): 3 s on 4 vCPUs (AMD EPYC).", "CCSD(T) in a triple-zeta basis, and MP2 in a quadruple-zeta one, in the DFT code, 2 runs (8 to 15 atoms): 54 to 55 s each on 16 vCPUs (AMD EPYC).", "search for the saddle point, with the learned potential OrbMol-v2 (23 atoms): 895 s on 4 vCPUs (AMD EPYC)."]}